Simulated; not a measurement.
{"film": "amorphous In–Ga–Zn oxide (In:Ga:Zn = 3:1:1)", "defect": "two H in an oxygen vacancy", "method": "Plane-wave PAW DFT in VASP 6.6.1, with the potentials In_d, Ga_d_GW, Zn, O and H, at 450 eV, in a periodic amorphous cell of about 72 metal atoms, made self-consistent at the one k-point (¼, ¼, ¼). Each run begins with a rough one in PBEsol, which in a charged cell gives a BRMIX warning, as it starts from neutral atoms. Every run is a single point at a structure that r²SCAN relaxed in our DFT code, in a cell that a learned potential had quenched. A defect's structure is a minimum from a search about one site. It needn't be the lowest there, nor its charge the stable one. The cell has one defect for about 100 O, and a uniform background cancels any charge. Its O are matched to the perfect film's by the least movement, which also names any vacant site, and a distance from the defect is from the nearest of that site and its H. r²SCAN and LAK are meta-GGAs, and HSE06 is a screened hybrid. A quadrupole coupling, as NMR sees it, is C_Q = eQV_zz/h, where V_zz is the largest principal value in size of the electric field gradient at the nucleus, with the atoms at rest and no spin. η is that tensor's asymmetry, from 0 to 1, and near 1 the sign of C_Q means little. Q is 2.85783 for ²H, −25.58 for ¹⁷O, 772 for ¹¹⁵In, 107 for ⁷¹Ga and 122 for ⁶⁷Zn, in mb (Pyykkö, Mol. Phys. 116, 1328, 2018), the last good to 8%. The cores are frozen, so their polarisation is left out. The atoms described are any H, any hydroxyl's O, the nearest metal to any H on metal and, where electrons are trapped, the nearby metal or pair of metals whose spheres gain most s electrons in r²SCAN. Beside an H, those must also match the metals that hold the electrons in our DFT code. If that leaves no O or no metal, the most changed one is added, which is that within 4 Å whose 1s level the defect moves most, up or down. In, Ga and Zn count as bonded to O within 2.65, 2.35 and 2.5 Å, and to H within 2.45, 2.2 and 2.25, and H to O within 1.3.", "film's_making": "The film is modelled by 8 cubic, periodic and stoichiometric cells of 168 atoms, with no surface and no hydrogen of their own. A learned potential cooled each from a melt, at 10 K/ps from 1,900 to 700 K, at no pressure. r²SCAN relaxed the cells to zero pressure, though a cube keeps a shear stress of about 1 GPa, and aged them: it put a vacancy (neutral, and +2) or a proton at each O, or a hydride beside each metal atom, relaxed, undid that and relaxed again, and kept any form that was over 0.04 eV lower with no O–O or metal–metal bond. A wider search can still find lower ones. A sputtered or ALD film isn't made so, and its structure may differ.", "known_errors": "Against PySCF's r²SCAN with all electrons in 11 small molecules, the gradients at In, Ga and Zn were on average 10 to 12% too small with the usual potentials, and 2 to 4% with semicore ones, which free the next s and p shells. With either they were about 4% too small at O, and 3% too large at H. In four cells of amorphous InGaZnO₄, semicore potentials raised In's by 10%, Ga's by 9% and Zn's by 4%. No value here is corrected for that. In five defects' cells with the usual potentials, a cutoff of 600 eV or four k-points moved an element's in r²SCAN by under 1% on average. No larger cell was tried, and no second code has repeated a film.", "lab_check": "Against seven measured couplings of Zn, Ga and O in crystalline oxides and hydroxides, r²SCAN's median miss was 20%, which misses our bar of 15%, LAK's 20% and HSE06's 18%. r²SCAN's were 20 to 26% too small at three Ga, 43% at the one Zn, and up to 17% too large at three O. With semicore potentials, which we tried afterwards, its median miss was 18%. We found none at In or H, or in a film.", "series": "Quadrupole couplings: pairs of H in oxygen vacancies in amorphous In–Ga–Zn oxide (In:Ga:Zn = 3:1:1)", "cell": {"name": "cell 1, site 124", "atoms_with_no_defect": "In42 Ga14 Zn14 O98", "side_Å": 13.01, "film's_density_g/cm³": 6.27}, "charge": "+2", "hydrogen_is": "one H on metal and a hydroxyl", "metals_about_the_vacant_site_in_the_perfect_film": "In3", "atoms_within_4_Å_of_the_defect_or_described_below,_by_their_numbers_in_this_cell,_xyz_in_Å": "the vacant site: 0.32 -0.33 0.59; H 167: 0.00 0.00 0.00; H 168: -2.18 -1.30 2.35; O 119: -2.32 -1.04 3.29; O 76: -2.34 -1.65 0.71; In 25: 1.57 -0.55 -0.75; In 21: -1.84 -0.17 -0.74; Zn 61: -4.01 -2.35 1.33; O 105: 1.47 1.00 2.32; In 22: -3.03 1.05 2.46; O 151: -4.53 -0.42 1.91; In 28: -1.16 -2.45 4.38; O 78: 2.69 -1.24 0.93; Zn 59: -1.26 -3.18 0.86; In 7: 1.83 -0.94 2.76; O 159: -0.78 -3.69 2.73; O 146: -1.17 -1.61 -2.13; O 70: 0.21 -3.17 -0.30; O 158: -1.64 1.43 -2.11; In 37: -4.90 -1.17 3.82; O 121: 1.50 0.54 -2.70; O 162: 2.95 1.16 -0.56; O 114: -4.77 -3.14 3.06; O 141: -1.20 1.96 2.47; O 156: 0.53 -1.12 4.41; O 147: -4.05 0.77 4.40; O 113: -3.24 1.29 0.20; O 106: 1.80 -2.09 -2.15; In 24: 2.56 2.34 1.22; Ga 45: 0.15 -2.98 -2.19; O 126: -2.73 -3.74 5.10; O 136: -1.78 -1.29 6.18; In 35: -0.09 1.89 -3.37; Ga 50: -3.08 0.18 5.91; In 9: -5.01 0.13 -0.06", "nuclei": [{"nucleus": "²H of atom 167", "is": "an H on metal", "neighbours_(and_how_many_O_each_metal_has)": "In at 1.82 Å (4 O), In at 1.99 Å (5 O); nearest O at 2.92 and 2.93 Å", "C_Q_MHz": {"r²SCAN": 0.059, "LAK": 0.062, "HSE06": 0.061}, "η": {"r²SCAN": 0.23, "LAK": 0.23, "HSE06": 0.23}}, {"nucleus": "²H of atom 168", "is": "a hydroxyl's H", "neighbours_(and_how_many_O_each_metal_has)": "nearest O at 0.991 and 1.68 Å; its O has In at 2.13 Å (6 O), In at 2.35 Å (6 O), In at 2.63 Å (6 O)", "C_Q_MHz": {"r²SCAN": 0.211, "LAK": 0.209, "HSE06": 0.212}, "η": {"r²SCAN": 0.07, "LAK": 0.07, "HSE06": 0.07}}, {"nucleus": "¹⁷O of atom 119", "is": "a hydroxyl's O", "neighbours_(and_how_many_O_each_metal_has)": "In at 2.13 Å (6 O), In at 2.35 Å (6 O), In at 2.63 Å (6 O); H at 0.991 Å", "from_the_defect_Å": 0.99, "in_the_perfect_film": "In at 2.06 Å (6 O), Zn at 2.17 Å (5 O), In at 2.21 Å (6 O), In at 2.36 Å (6 O)", "moved_from_there_Å": 0.43, "in_the_perfect_film_in_r²SCAN": {"C_Q_MHz": 2.07, "η": 0.83}, "C_Q_MHz": {"r²SCAN": 4.66, "LAK": -4.93, "HSE06": 4.83}, "η": {"r²SCAN": 1.0, "LAK": 0.85, "HSE06": 0.93}}, {"nucleus": "¹¹⁵In of atom 25", "is": "the nearest metal to an H on metal", "neighbours": "O at 2.09, 2.14, 2.20 and 2.24 Å; H at 1.82 Å; nearest metal Ga at 3.17 Å", "from_the_defect_Å": 1.82, "in_the_perfect_film": "O at 2.06, 2.07, 2.18, 2.18 and 2.18 Å; nearest metal In at 3.11 Å", "moved_from_there_Å": 0.22, "in_the_perfect_film_in_r²SCAN": {"C_Q_MHz": -211, "η": 0.62}, "C_Q_MHz": {"r²SCAN": -136, "LAK": -135, "HSE06": -140}, "η": {"r²SCAN": 0.96, "LAK": 0.97, "HSE06": 0.98}}], "other_atoms_within_4_Å": {"columns": "the atom (and its neighbours), its distance from the defect in Å, C_Q in MHz in the perfect film in r²SCAN, the same here in r²SCAN, LAK and HSE06, and η here in r²SCAN", "rows": ["O 76 (InZn2, was InZn3) 1.68 -3.46 -4.30 -4.06 -4.46 0.67", "In 21 (5 O and 1 H, was 5 O) 1.99 -103 202 201 217 0.45", "Zn 61 (4 O, was 5 O) 2.34 27.4 31.4 31.9 31.7 0.62", "O 105 (In3) 2.47 4.04 4.84 4.37 5.11 0.54", "In 22 (6 O) 2.50 -301 -297 -296 -316 0.43", "O 151 (In3Zn) 2.54 3.69 4.23 3.95 4.43 0.35", "In 28 (6 O) 2.55 64 95 97 100 0.74", "O 78 (In3, was In4) 2.57 2.90 3.10 2.76 3.34 0.77", "Zn 59 (4 O) 2.57 21.2 20.4 20.7 21.0 0.54", "In 7 (5 O, was 6 O) 2.72 216 357 354 378 0.20", "O 159 (In3Zn) 2.80 2.67 2.47 2.22 2.65 0.76", "O 146 (InGaZn2) 2.92 -3.01 -3.18 -3.04 -3.34 0.19", "O 70 (InGaZn) 2.98 3.02 3.13 2.94 3.33 0.58", "O 158 (In3) 3.03 5.07 4.95 4.42 5.29 0.65", "In 37 (6 O) 3.09 171 263 262 277 0.55", "O 121 (In4) 3.14 1.11 0.88 0.92 0.86 0.89", "O 162 (In4) 3.22 -2.41 -2.05 -2.02 -2.07 0.46", "O 114 (In2GaZn) 3.24 2.36 2.44 2.22 2.62 0.97", "O 141 (In2Zn) 3.33 -4.99 -4.59 -4.19 -4.90 0.80", "O 156 (In4) 3.42 -2.41 -2.62 -2.45 -2.76 0.65", "O 147 (In3Ga) 3.46 -2.40 -2.47 -2.40 -2.54 0.62", "O 113 (In4) 3.49 -2.73 -2.48 -2.36 -2.58 0.59", "O 106 (In2GaZn) 3.49 2.91 2.43 2.32 2.48 0.90", "In 24 (5 O) 3.54 -322 -257 -254 -275 0.87", "Ga 45 (5 O) 3.71 16.1 12.5 12.5 13.0 0.38", "O 126 (In2Ga2) 3.72 -2.25 -2.48 -2.38 -2.56 0.62", "O 136 (In3Ga) 3.86 2.22 2.21 2.09 2.32 0.51", "In 35 (5 O) 3.86 113 95 95 102 0.91", "Ga 50 (5 O) 3.96 11.7 12.5 12.6 12.9 0.77", "In 9 (5 O) 3.98 154 -226 -223 -238 0.33"]}, "run_times": ["r²SCAN ground state, with core levels and field gradients, in VASP, 2 runs (168 to 169 atoms): 529 to 595 s each on 16 vCPUs (Intel Xeon).", "LAK ground state, with core levels and field gradients, in VASP (169 atoms): 1,026 s on 16 vCPUs (Intel Xeon).", "HSE06 ground state, with core levels and field gradients, in VASP (169 atoms): 3,447 s on 16 vCPUs (AMD EPYC)."]}